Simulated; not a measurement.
{"formula": "Sr5Zn", "space_group": "C2/m", "property": "plasma frequency and Fermi velocity", "method": {"name": "r²SCAN", "program": "The DFT code and BoltzTraP2 26.3.1", "known_error": "In our tests on 28 metals, its plasma frequencies missed the measured ones by 13% in the median and were mostly too high, most of all in the magnets Fe and FeSn, at 1.7 and 2.6 times the measured."}, "notes": ["BoltzTraP2 interpolated the bands from 551 irreducible k-points. The sums over the Fermi surface are at 300 K, without spin–orbit coupling. The plasma frequency is Drude's, unscreened. All electrons are taken to have one mean free path λ, which isn't calculated. Correlations that make electrons heavier are left out.", "These are the figures of the magnetic order that is given, and can change much with that order.", "The remaining notes are on the crystal's structure and ground state.", "r²SCAN can give a metal moments that are too large, or that the real one lacks, and can choose the wrong order."], "caution": "The crystal's structure or ground state is in some doubt; see the notes after the results.", "structure": {"cell": {"a": 14.434, "b": 4.135, "c": 10.365, "beta": 113.29}, "sites": [["Sr", "2a", 0, 0, 0], ["Sr", "4i", 0.3309, 0, 0.2194], ["Sr", "4i", 0.3757, 0, 0.6232], ["Zn", "2c", 0, 0, 0.5]], "relaxed_in": "r²SCAN", "starting_structure": "a calculated one from the Alexandria database"}, "values": {"plasma_frequency_eV": 2.1, "rms_fermi_velocity_1e5_m_per_s": 3.1, "resistivity_times_mean_free_path_1e-16_ohm_m2": 39.6, "lowest_plasma_frequency_eV": 1.8, "highest_plasma_frequency_eV": 2.24, "resistivity_times_mean_free_path_along_best_axis_1e-16_ohm_m2": 34.8, "resistivity_times_mean_free_path_along_worst_axis_1e-16_ohm_m2": 54.6, "spin_polarisation_of_current_percent": 4}, "ground_state": {"method": "r²SCAN", "program": "dft", "energy_above_hull_meV_per_atom": 37, "magnetic_order": "ferromagnetic"}, "notes_on_the_results": {"notes": ["The plasma frequency is 2.24 eV at 13° from c, 2.23 along b and 1.80 at 13° from the normal to the bc plane, with a root mean square of 2.10.", "The resistivity times λ is 34.8 × 10⁻¹⁶ Ω m² along b, 35.0 at 10° from c and 54.6 at 10° from the normal to the bc plane, with a harmonic mean of 39.6.", "The mean plasma frequency is 1.52 eV for the majority spin and 1.45 eV for the minority spin, which add in squares. In these sums the two spins have 0.43 and 0.40 states per eV and atom, with root-mean-square velocities of 3.11 and 3.08 × 10⁵ m/s. With one relaxation time, the current's spin polarisation is 4%, in favour of the majority spin.", "The remaining notes are on the crystal's structure and ground state.", "Another structure of this formula, one from Alexandria in space group P4/mmm, lies 14 meV per atom below the crystal.", "A distortion to a lower symmetry shifts atoms by up to 0.03 Å, which is averaged out in the structure that is given."]}, "run_times": {"this_property": ["r²SCAN single point with band energies, 5 runs (6 atoms, 288 k-points, spin-polarised): from 73 s (bands at 85 k-points) to 2.9 min (bands at 320 k-points) on 16 vCPUs, summing to 11 min.", "BoltzTraP2, band interpolation and Boltzmann transport, 3 runs (6 atoms, 12 bands): from 3 s (198 irreducible k-points) to 4 s (551 irreducible k-points) on 4 vCPUs (Intel Xeon), summing to 11 s.", "Together these used 2.9 vCPU-hours."]}}